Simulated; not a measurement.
{"fragment": "NbCl5", "formula": "NbCl5", "covered_by": "Si*, 21 in the cell, or 13.7 a nm²", "face": "NbSi₂(10-12)", "about": "Part of a network of reactions for the thermal atomic layer deposition of NbSi2 on itself. The slab was cut from the crystal at rev-vdW-DF2's lattice (a = 4.810, c = 6.607 Å), and is 7.6 Å thick, with its lowest 52% of atoms held and Si outermost. In rev-vdW-DF2 it had the lowest surface energy, by only 1 to 3%, of 24 endings of 6 low-index faces that aren't polar, each in its smallest cell, at chemical potentials midway between those of the film's equilibria with its two neighbouring solids. In rev-vdW-DF2's tests of this slab with Cl, CO and an adatom, a finer k-mesh than the energies' moved an energy of adsorption by up to 0.006 eV (0.5%), a wider cell (where the site was the same) by 0.01 eV (1.0%), and more held layers by 0.03 eV (2.5%), where the percentages are of those energies' mean size.", "method": "Plane-wave PAW DFT in our DFT code. rev-vdW-DF2 made the structures and vibrations, from starts that learned potentials proposed, and r²SCAN+rVV10, optB88-vdW and RPBE are single points on those structures. optB88-vdW is close kin to rev-vdW-DF2, so their agreement shows little. RPBE has no dispersion, so it binds large fragments too weakly, to the slab and to each other. A star marks what is adsorbed. Energies are electronic, with no zero-point energy unless they say so. PET-MAD ran with D3 dispersion. The slab is Nb27Si60, with its lowest 45 atoms held, in a cell of 1.53 nm² by 27.5 Å, with a dipole correction. Its k-mesh is 2×2 shifted for structures and 3×3 shifted for energies, which are extrapolated from a Gaussian smearing of 0.2 eV. Each energy had a search for lower electronic states. rev-vdW-DF2's also tested for a magnet, and the other methods have spin only where it found one. In a bond or a structure the slab's atoms are marked (s) and the layer's (l), and z is from the slab's highest atom under the layer alone. Atoms count as bonded within 1.22 times the sum of their covalent radii plus 0.1 Å, and hollows of different stacking aren't told apart. Wavenumbers are with the slab held still, so by the reduced mass the stretch of a bond to one of its atoms is too low, by up to about half where that atom is much the lighter. The layer is held still too, so the stretch of a heavy atom's bond to one of its light atoms can be several times too low. The layer serves as the surface. Its atoms stay near their places in the lowest arrangement found in which all touch the slab, and none of the slab's moves by over about 1.8 Å. Each energy is taken against that layer alone. Whatever the equation names is added to the whole layer. Whether such a layer would form, or last at a process's temperature, isn't tested here.", "the_layer_alone_in_rev-vdW-DF2": {"copies_by_their_bonds": {"Si to 1 Nb and 1 Si": 9, "Si to 1 Si": 4, "Si to 2 Nb and 2 Si": 2, "Si to 1 Nb and 3 Si": 2, "Si to 1 Nb and 2 Si": 2, "Si to 2 Nb and 1 Si": 1, "Si to 2 Si": 1}, "contacts_of_bonding_length_between_copies": {"Si–Si": 29}}, "known_errors": ["Against 9 binding energies of H, O and small molecules on Ru, Rh and Ir, derived from measurements, the mean absolute error was 0.33 eV (29% of the mean size) in rev-vdW-DF2, 0.49 (43%) in r²SCAN+rVV10, 0.33 (29%) in optB88-vdW and 0.29 (25%) in RPBE. In rev-vdW-DF2, all of them were too strong. RPBE's error is mostly that of NH₃ and two alkanes, which it binds too weakly or not at all. In rev-vdW-DF2, 7 differences between them of over 0.2 eV (0.61 on average) were 25% off, and 100% had the right sign. So rev-vdW-DF2 missed our pass mark (0.2 eV and 25%, with differences under 50% off and 85% right in sign). Trends between faces are barely tested. No measured case had a halogen, a precursor or a large ligand, or was on Mo or a compound.", "In all 26 whole reactions that were checked against tabulated enthalpies (of metal halides, carbonyls and RuO₄), all four methods put the way from the gaseous precursor to the film too far uphill, by a mean 1.6 to 1.9 eV a molecule (47% to 57% of the mean size). Their spread doesn't show this error, and how it's shared among the steps is unknown.", "That check is of clean faces. Among spectators only two values were checked, water's binding among O on Ru and CO's barrier to burning among O on Rh (with 0.44 of a layer, against the measured 0.5), and the mean absolute error was 0.18 eV (20% of the mean size) in rev-vdW-DF2, 0.33 (37%) in r²SCAN+rVV10, 0.18 (21%) in optB88-vdW and 0.27 (30%) in RPBE. These are too few for a pass.", "A lower arrangement may exist. A fragment that is no step's reactant has seldom had such a start.", "Of 161 random states and tops on covered faces, a search twice as long from another seed found one lower by over 0.1 eV for 29 (18%), by 1.12 eV at most, and only a higher one for 25. It found one for 1 of the 2 that had none.", "In 14 random cases with no spin in the narrower cells, VASP's r²SCAN+rVV10 gave the saddles' heights over their two ends within 0.008 eV of this program's on average (1.0% of their mean size), and 0.04 eV at worst."], "search": "The learned potential PET-MAD relaxed 112 starts, and then 96 changes to the lowest. The starts brought the free molecule down onto the layer, and as that could bond its centre to the surface, 72 more were docked. Another learned potential relaxed the lowest again, with more starts. DFT relaxed 5 of the proposed structures.", "reaction": "NbCl5(g) → NbCl5*", "its_energy_eV": {"covered": {"rev-vdW-DF2": -1.51, "r²SCAN+rVV10": -1.7, "optB88-vdW": -1.67, "RPBE": -0.41, "range": "1.29 eV, 98% of their mean size (0.19 eV without RPBE)", "signs": "agree"}, "clean": {"rev-vdW-DF2": -2.58, "r²SCAN+rVV10": -2.65, "optB88-vdW": -2.44, "RPBE": -0.85}}, "rise_from_the_clean_face_eV": {"rev-vdW-DF2": 1.07, "r²SCAN+rVV10": 0.95, "optB88-vdW": 0.78, "RPBE": 0.45, "range": "0.62 eV, 76% of their mean size (0.29 eV without RPBE)", "signs": "agree"}, "in_rev-vdW-DF2": {"bonded": "Nb to 1 Si; Cl to 1 Si", "bonded_on_the_clean_face": "Nb to 2 Nb and 5 Si; Cl to 1 Si (×2); Cl to 1 Nb (×2)", "bonds_to_the_slab_Å": {"Nb1–Si(l)": [2.72], "Cl3–Si(l)": [2.21]}, "own_bonds_Å": {"Nb1–Cl2": 2.33, "Nb1–Cl3": 2.93, "Nb1–Cl4": 2.35, "Nb1–Cl5": 2.27, "Nb1–Cl6": 2.3}, "bader_charge_e": -0.68, "bader_charges_e": {"Nb1": 2.0, "Cl2": -0.51, "Cl3": -0.68, "Cl4": -0.54, "Cl5": -0.48, "Cl6": -0.47}, "work_function_eV": {"the_layer_alone": 4.68, "with_it": 5.05}, "structure_Å": "Nb1 0.00 0.00 4.92; Cl2 -0.43 2.28 4.91; Cl3 -2.91 -0.23 4.73; Cl4 -0.08 -2.23 4.18; Cl5 2.25 0.21 4.69; Cl6 -0.63 -0.43 7.09; Si(l) -0.84 0.27 2.34; Si(l) -2.96 -0.74 2.58"}, "doubts": ["Some of these results are doubtful; see the notes after them."], "notes_on_the_results": {"doubts": ["In NbCl5* one Nb–Cl bond is 2.93 Å, against another's 2.27, so that ligand has nearly left.", "On PET-MAD 14 of 112 starts of NbCl5* on the clean face broke up, so it may split as it lands. Its state is only the lowest that stayed whole."]}, "run_times": ["a search for a fragment's layers with the learned potential PET-MAD (120 atoms): 4,608 s on 16 vCPUs (AMD EPYC).", "anneals by molecular dynamics, and relaxations with a learned potential, and not DFT (108 atoms): 109 s on one shared H100.", "relaxations with a learned potential, and not DFT, 2 runs (108 to 114 atoms): 1 to 10 s each on one shared H100.", "rev-vdW-DF2 relaxation of a slab in our DFT code, 10 runs (108 to 114 atoms): 69 to 782 s each on 16 vCPUs (AMD EPYC, Intel Xeon).", "rev-vdW-DF2 single point on a slab in our DFT code, with a search for lower electronic states, 5 runs (108 to 114 atoms): 25 to 363 s each on 16 vCPUs (AMD EPYC).", "a search for a fragment's poses with the learned potential PET-MAD (114 atoms): 2,051 s on 16 vCPUs (Intel Xeon).", "r²SCAN+rVV10 single point on a slab in our DFT code, with a search for lower electronic states, 2 runs (108 to 114 atoms): 437 to 526 s each on 16 vCPUs (Intel Xeon).", "optB88-vdW single point on a slab in our DFT code, with a search for lower electronic states, 2 runs (108 to 114 atoms): 65 to 140 s each on 16 vCPUs (AMD EPYC, Intel Xeon).", "RPBE single point on a slab in our DFT code, with a search for lower electronic states, 2 runs (108 to 114 atoms): 77 to 109 s each on 16 vCPUs (AMD EPYC, Intel Xeon).", "rev-vdW-DF2 force constants of an adsorbate by finite differences in our DFT code (114 atoms): 576 s on 16 vCPUs (AMD EPYC)."]}